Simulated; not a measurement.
{"formula": "BiAlRhO6", "space_group": "P-31c", "property": "relaxed structure and formation energy", "method": {"name": "r²SCAN", "program": "dft", "known_error": "On oxides and halides in our tests, it missed measured formation enthalpies by 0.07 eV per atom and volumes by 1% on average. Its competing phases and elements may have used any of our builds. Put on one zero, their energies agreed within 0.13 meV per atom in nine of ten, but about one magnetic run in fifty ended in another state."}, "notes": ["A learned potential took the relaxation's first steps, and DFT finished it. No distortion of lower symmetry was looked for, except any that an order of spins or orbitals brings, so the crystal may be unstable against one.", "The values with spin–orbit coupling rest on a further run, with no atom moved and the spins started along c. All the others leave it out. In our tests on four compounds of Pb, formation energies lay 0.12 eV per atom below measured enthalpies on average without the coupling, and 0.03 below with it.", "The hull is built from a list of measured and predicted phases of these elements, in the same method. Most of those were relaxed by a learned potential and then loosely by DFT, which in a few left the potential's cell as it was.", "In our tests the cohesive energies of 22 transition metals missed by 0.4 eV per atom on average, and a compound carries its elements' errors in proportion.", "Without spin–orbit coupling, which lowers free atoms of Tl, Pb, Bi and Po, the cohesive energy is too high.", "The states at the Fermi level are averaged over about 0.1 eV.", "Our list of phases has no other structure of this formula, so none was compared.", "Without a U, r²SCAN can turn an insulating oxide or halide with moments into a metal.", "The magnetic orders were compared without spin–orbit coupling, which is strong on Rh, and can change which is lowest.", "r²SCAN can give a metal moments that are too large, or that the real one lacks, and can choose the wrong order."], "caution": "Some of these results are doubtful; see the notes after them.", "values": {"formation_energy_eV_per_atom": -1.538, "energy_above_hull_meV_per_atom": 81, "cohesive_energy_eV_per_atom": 4.69, "band_gap_eV": 0.0, "states_at_fermi_level_per_eV_per_atom": 0.27, "unenhanced_sommerfeld_coefficient_mJ_per_K2_per_mol_of_atoms": 0.63, "density_g_per_cm3": 7.3, "volume_Å3_per_atom": 11.0, "magnetic_order": "ferromagnetic", "kind_of_order_is_decided_in_this_method": true, "net_moment_μB_per_formula_unit": 1.01, "formation_energy_with_spin_orbit_eV_per_atom": -1.485, "band_gap_with_spin_orbit_eV": 0.0, "states_at_fermi_level_with_spin_orbit_per_eV_per_atom": 0.27, "dimensions_of_bonding": 3, "is_polar": false, "nearest_neighbours_Å": {"Al–O": 1.89, "Rh–O": 1.96, "Bi–O": 2.17}, "neighbours": {"Bi": "6 O at 2.17 Å [BiO₆ octahedron]", "Al": "6 O at 1.89 Å [AlO₆ octahedron, angles 84 to 92°]", "Rh": "6 O at 1.96 Å [RhO₆ octahedron, angles 81 to 94°]", "O": "1 Al at 1.89 Å, 1 Rh at 1.96 Å and 1 Bi at 2.17 Å"}, "shortest_distances_of_other_pairs_Å": {"Al–Rh": 2.9, "Bi–Al": 3.68, "Bi–Rh": 3.68}, "lowest_mixture_of_other_formulas": [{"formula": "Bi2Al4O9", "space_group": "Pbam", "share_of_atoms": 0.417, "formation_energy_eV_per_atom": -2.661, "structure_is_from": "the Materials Project"}, {"formula": "Bi3Rh3O11", "space_group": "Pn-3", "share_of_atoms": 0.315, "formation_energy_eV_per_atom": -1.107, "structure_is_by_analogy": true}, {"formula": "RhO2", "space_group": "P4_2/mnm", "share_of_atoms": 0.167, "formation_energy_eV_per_atom": -0.956, "structure_is_from": "the Materials Project"}, {"formula": "O2", "space_group": "C2/m", "share_of_atoms": 0.102, "formation_energy_eV_per_atom": -0.028, "structure_is_from": "the Materials Project"}], "energy_above_that_mixture_meV_per_atom": 81}, "structure": {"cell": {"a": 5.016, "c": 9.085}, "sites": [["Bi", "2b", 0, 0, 0], ["Al", "2c", "1/3", "2/3", 0.25], ["Rh", "2d", "2/3", "1/3", 0.25], ["O", "12i", 0.0102, 0.3634, 0.1346]], "relaxed_in": "r²SCAN", "before_relaxation": {"source": "a calculated one from the Alexandria database", "space_group": "P-31c", "cell": {"a": 5.101, "c": 9.366}, "sites": [["Bi", "2b", 0, 0, 0], ["Al", "2c", "1/3", "2/3", 0.25], ["Rh", "2d", "2/3", "1/3", 0.25], ["O", "12i", 0.0097, 0.3687, 0.1371]]}}, "notes_on_the_results": {"notes": ["Through its 6 O, Bi shares corners with 6 Al and 6 Rh. Through its 6 O, Al shares edges with 3 Rh, and corners with 6 Bi. Through its 6 O, Rh shares edges with 3 Al, and corners with 6 Bi.", "The formation energy is relative to rhombohedral Bi, fcc Al, fcc Rh and O₂ molecules.", "The Rh ions lie on a symmetry axis and, by a rough count from the net moment, may have their d level partly filled. Uniform strains that split it led to no clearly lower state, but no run started from a Jahn–Teller distortion that alternates from ion to ion. So r²SCAN could have missed a gap that needs such a distortion, or an order of the orbitals or charges.", "It has no gap, as the valence and conduction bands overlap, by at least 0.40 eV.", "With spin–orbit coupling it has no gap, as the valence and conduction bands, of both spins together, overlap by at least 0.29 eV. Without it there is none, as they overlap by at least 0.29 eV. The two overlaps come from different k-points, so a change in them needn't all be the coupling's."]}, "run_times": {"relaxation_and_ground_state": ["The learned potential PET-MAD, first guess at the structure, which DFT may not use (18 atoms): 9 s on 4 vCPUs (Intel Xeon).", "r²SCAN single point, 3 runs (18 atoms): from 10 s (196 k-points, light settings) to 16 s (144 k-points, spin-polarised, light settings) on 4 vCPUs, summing to 39 s.", "r²SCAN single point, 11 runs (spin-polarised): from 8 s (18 atoms, 196 k-points, light settings) to 31 s (36 atoms, 300 k-points) on 16 vCPUs (AMD EPYC), summing to 2.9 min.", "r²SCAN relaxation, 2 runs (spin-polarised): 15 s (18 atoms, 256 k-points, 6 steps) and 29 s (36 atoms, 128 k-points, 5 steps) on 16 vCPUs (AMD EPYC).", "r²SCAN single point with band energies, 4 runs (18 atoms, 600 k-points, spin-polarised): from 15 s (bands at 24 k-points) to 35 s (bands at 474 k-points) on 16 vCPUs (AMD EPYC), summing to 89 s.", "r²SCAN single point with density of states (18 atoms, 144 k-points, 1,152-point k-mesh for the density of states, spin-polarised): 13 s on 16 vCPUs (AMD EPYC).", "r²SCAN+SOC single point with density of states (18 atoms, 144 k-points, 1,152-point k-mesh for the density of states): 48 s on 16 vCPUs (AMD EPYC).", "r²SCAN+SOC single point with band energies (18 atoms, 144 k-points, bands at 18 k-points): 21 s on 16 vCPUs (AMD EPYC).", "Together these used 1.8 vCPU-hours."]}}